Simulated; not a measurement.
{"formula": "InGa2Sn2", "space_group": "P4/mbm", "property": "Mössbauer parameters", "of": {"nucleus": "119Sn"}, "method": {"name": "r²SCAN", "program": "dft", "known_error": "In our tests its isomer shifts missed 27 measured ones by 0.12 mm/s on average, and its splittings were typically a quarter off, and too large for tin(II)."}, "notes": ["The parameters are for atoms at rest. Velocities are for the γ ray of 23.87 keV. The splitting has the sign of eQVzz, for the excited level's tabulated quadrupole moment Q of −132 mb (Stone, IAEA, INDC(NDS)-0833, 2021).", "The isomer shift is against CaSnO₃ or SnO₂, from the density at the nucleus by a straight line that is fitted to the measured shifts of 27 sites. How well it ranks similar crystals hasn't been tested.", "Spin–orbit coupling is left out, which can move the gradients at and beside In and Sn. In our tests it moved some heavy elements' by next to nothing, and Bi's in Bi₂Se₃ by over half.", "The remaining notes are on the crystal's structure and ground state.", "r²SCAN puts grey tin, the reference for Sn, about 0.1 eV per atom too far below white tin, the metal (against the real difference in Mehl et al., arXiv:2010.07168). So a metal's formation energy can be about 0.1 eV too high for each Sn atom, as our fit to measured intermetallics also finds, with a wide scatter. That changes its energy above the hull only where elemental Sn is a competing phase."], "structure": {"cell": {"a": 8.46, "c": 3.331}, "sites": [["In", "2a", 0, 0, 0], ["Ga", "4g", 0.1468, 0.6468, 0], ["Sn", "4h", 0.3515, 0.8515, 0.5]], "relaxed_in": "r²SCAN", "starting_structure": "a calculated one from the Alexandria database"}, "values": {"sites": {"Sn": {"isomer_shift_mm_per_s": 2.68, "quadrupole_splitting_mm_per_s": 0.41, "Vzz_1e21_V_per_m2": -4.54, "asymmetry": 0.79, "Vzz_axis": "at right angles to c"}}}, "ground_state": {"method": "r²SCAN", "program": "dft", "energy_above_hull_meV_per_atom": 172, "magnetic_order": "none"}, "notes_on_the_results": {"notes": ["By Löwdin's projections, Sn's valence shell holds 1.49 s and 2.25 p electrons, of which the p orbital along the axis of Vzz holds 0.77 electrons, and the two across it 0.74 each on average. These counts move charge from anions to cations, so they compare only between sites with like neighbours, and to about 0.03 electron. In our tests an imbalance of under 0.2 electron followed the gradient poorly. In a few test crystals an s electron was worth about +3.6 mm/s of shift, and a p electron −0.4."]}, "run_times": {"this_property": ["r²SCAN single point with electric field gradients, 2 runs (10 atoms): 6 s (792 k-points) and 20 s (1,664 k-points) on 16 vCPUs.", "r²SCAN single point (10 atoms, 400 k-points): 40 s on 4 vCPUs (Intel Xeon).", "Together these used 9.6 vCPU-minutes."]}}